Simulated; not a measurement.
{"formula": "CaMg5Se6", "space_group": "C2/m", "property": "relaxed structure and formation energy", "method": {"name": "r²SCAN", "program": "dft", "known_error": "On compounds other than oxides and halides in our tests, it missed measured formation enthalpies by 0.06 eV per atom and volumes by 1.6% on average. Its competing phases and elements may have used one too. Put on one zero, their energies agreed within 0.13 meV per atom in nine of ten, but about one magnetic run in fifty ended in another state."}, "notes": ["A learned potential took the relaxation's first steps, and DFT finished it. No distortion of lower symmetry was looked for, except any that an order of spins or orbitals brings, so the crystal may be unstable against one.", "The hull is built from a list of measured and predicted phases of these elements, in the same method. Most of those were relaxed by a learned potential and then loosely by DFT, which in a few left the potential's cell as it was.", "A label such as Mg1 counts that element's sites, in the structure's order.", "The formation energy is relative to fcc Ca, hcp Mg and trigonal Se.", "Our list of phases has no other structure of this formula, so none was compared.", "The gap in r²SCAN is typically 20 to 30% too narrow, by our tests."], "values": {"formation_energy_eV_per_atom": -1.589, "energy_above_hull_meV_per_atom": 26, "cohesive_energy_eV_per_atom": 3.74, "band_gap_eV": 2.83, "gap_is_direct": false, "least_direct_gap_eV": 3.22, "density_g_per_cm3": 4.1, "volume_Å3_per_atom": 21.44, "magnetic_order": "none", "dimensions_of_bonding": 3, "is_polar": false, "nearest_neighbours_Å": {"Mg–Se": 2.67, "Ca–Se": 2.87}, "neighbours": {"Ca": "6 Se (4 at 2.87 and 2 at 2.88 Å) [CaSe₆ octahedron]", "Mg1": "6 Se (2 at 2.67 and 4 at 2.79 Å) [MgSe₆ octahedron, angles 86 to 94°]", "Mg2": "6 Se (4 at 2.76 and 2 at 2.79 Å) [MgSe₆ octahedron, angles 88 to 94°]", "Mg3": "6 Se (2 at 2.69, 2 at 2.77 and 2 at 2.80 Å) [MgSe₆ octahedron, angles 88 to 94°]", "Se1": "5 Mg (1 at 2.67, 2 at 2.77 and 2 at 2.79 Å) and 1 Ca at 2.88 Å", "Se2": "5 Mg at 2.69 to 2.80 Å and 1 Ca at 2.87 Å"}, "shortest_distances_of_other_pairs_Å": {"Mg–Mg": 3.91, "Ca–Mg": 3.92}, "lowest_mixture_of_other_formulas": [{"formula": "MgSe", "space_group": "P6_3mc", "share_of_atoms": 0.833, "formation_energy_eV_per_atom": -1.473, "structure_is_from": "the Materials Project"}, {"formula": "CaSe", "space_group": "Fm-3m", "share_of_atoms": 0.167, "formation_energy_eV_per_atom": -2.324, "structure_is_from": "the Materials Project"}], "energy_above_that_mixture_meV_per_atom": 26}, "structure": {"cell": {"a": 6.803, "b": 11.792, "c": 6.801, "beta": 109.43}, "sites": [["Ca", "2a", 0, 0, 0], ["Mg", "2d", 0, 0.5, 0.5], ["Mg", "4g", 0, 0.3321, 0], ["Mg", "4h", 0, 0.166, 0.5], ["Se", "4i", 0.259, 0, 0.7401], ["Se", "8j", 0.2409, 0.327, 0.7446]], "relaxed_in": "r²SCAN", "before_relaxation": {"source": "a calculated one from the Alexandria database", "space_group": "C2/m", "cell": {"a": 6.848, "b": 11.874, "c": 6.846, "beta": 109.47}, "sites": [["Ca", "2a", 0, 0, 0], ["Mg", "2d", 0, 0.5, 0.5], ["Mg", "4g", 0, 0.3319, 0], ["Mg", "4h", 0, 0.1659, 0.5], ["Se", "4i", 0.2592, 0, 0.7398], ["Se", "8j", 0.2407, 0.3268, 0.7446]]}}, "notes_on_the_results": {"notes": ["Through its 6 Se, Ca shares edges with 12 Mg, and corners with 6 Mg. Through their 6 Se, Mg1 and Mg3 each share edges with 2 Ca and 10 Mg, and corners with 2 Ca and 4 Mg (Mg–Se–Mg 176°). Through its 6 Se, Mg2 shares edges with 3 Ca and 9 Mg, and corners with 6 Mg (Mg–Se–Mg 176°).", "The MgSe in the mixture lies 11 meV per atom below a measured form, which is in space group Fm-3m (COD 9008673).", "No moments survive from a start with parallel spins.", "The band gap is indirect, from Γ to the zone-boundary point k = (0.5, 0.5, −0.5). The least direct gap lies at a point near k = (0, 0.89, 0). Here k is in the reciprocal axes of the conventional cell."]}, "run_times": {"relaxation_and_ground_state": ["The learned potential PET-MAD, first guess at the structure, which DFT may not use (12 atoms): 10 s on 4 vCPUs (Intel Xeon).", "r²SCAN single point, 2 runs (12 atoms): 11 s (36 k-points, spin-polarised) and 15 s (180 k-points) on 4 vCPUs (AMD EPYC).", "r²SCAN relaxation (12 atoms, 36 k-points, 3 steps): 8 s on 4 vCPUs (AMD EPYC).", "r²SCAN single point with band energies (12 atoms, 36 k-points, bands at 68 k-points): 9 s on 16 vCPUs (AMD EPYC).", "r²SCAN single point with band energies, 2 runs (12 atoms, 36 k-points): 10 s (bands at 10 k-points) and 11 s (bands at 18 k-points) on 4 vCPUs (AMD EPYC).", "Together these used 6.7 vCPU-minutes."]}}